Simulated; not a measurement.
{"formula": "Ca3Ta3WN8", "space_group": "R-3m", "property": "orbital make-up of the electronic states", "method": {"name": "r²SCAN, with Löwdin's projections of the states", "program": "our DFT code", "known_error": "In our tests on 61 crystals, our DFT code and VASP agreed within 0.05 eV on a centre and 1 point on a share nine times in ten, but another choice of orbitals often changes a share by 10 to 60% of itself, and typically moves a centre by 0.1 eV, or by 0.3 for an early metal's d and 0.7 for a metal's p."}, "notes": ["Our DFT code projects the states on free atoms' orbitals, made orthogonal by Löwdin's method, and our own script averages over energy, so counts and shares are approximate.", "A shell's centre is the mean energy of the middle 80% of its filled states, over all its element's atoms, and its marks are the means around their 10% and 90% points. Its count includes its share of the bonds, so a formally empty shell has one too.", "What a shell has below the lowest energy that is counted, as in the 2s bands of N, O and F, is left out, so its count can be short.", "Energies are from the Fermi level, and states are counted down to −12 eV. A shell may have gaps between its marks, so its centre is a mean and needn't be a level. Weight in a distant band can pull a mark far out, and the centre too.", "Densities of states are of both spins, and are converged to about 5%, except beside narrow peaks and in dips. Those at the Fermi level are averaged over about 0.1 eV, so beside a steep edge they take in its tail.", "The rest of the states lies in shells that aren't named, such as most elements' outer s, or in no orbital, as between the atoms. Most metals' empty p shells aren't projected on, so their neighbours' counts and shares take in part of that weight.", "The empty d shell of Ca is projected on for the shares, and not for the counts.", "The d shell of Ca is wide enough to take in part of the neighbours' states, so its weight at the Fermi level can be too high.", "These states are calculated without spin–orbit coupling, which would split Ta 5d and W 5d."], "values": {"filled_shells": {"Ta 5d": {"electrons_per_atom": 2.8, "centre_eV": -5.09, "lower_mark_eV": -7.0, "upper_mark_eV": -1.1}, "W 5d": {"electrons_per_atom": 3.7, "centre_eV": -5.09, "lower_mark_eV": -7.1, "upper_mark_eV": -0.4}, "N 2p": {"electrons_per_atom": 4.3, "centre_eV": -4.64, "lower_mark_eV": -6.6, "upper_mark_eV": -2.7}}, "states_at_the_fermi_level_per_eV_per_atom": 0.39, "mean_states_per_eV_per_atom_in_ranges_from_the_fermi_level": {"−1.5 to 0 eV": 0.13, "−0.3 to 0 eV": 0.3, "0 to 0.3 eV": 0.49, "0 to 1.5 eV": 0.35}, "shares_at_the_fermi_level_percent": {"Ta 5d": 33, "W 5d": 29, "N 2p": 24, "Ca 3d": 9, "the rest": 5}, "states_at_the_fermi_level_per_eV_per_atom_of_its_element": {"Ca 3d": 0.18, "Ta 5d": 0.64, "W 5d": 1.69, "N 2p": 0.17}}, "structure": {"cell": {"a": 6.204, "c": 16.841}, "sites": [["Ca", "9d", 0.5, 0, 0.5], ["Ta", "9e", 0.5, 0, 0], ["W", "3a", 0, 0, 0], ["N", "6c", 0, 0, 0.2618], ["N", "18h", 0.1641, 0.8359, 0.0673]], "relaxed_in": "r²SCAN", "starting_structure": "a calculated one from the Alexandria database"}, "ground_state": {"method": "r²SCAN", "program": "our DFT code", "energy_above_hull_meV_per_atom": 95, "magnetic_order": "none"}, "notes_on_the_results": {"notes": ["Within 1.5 eV of the Fermi level the density of states, per eV and atom and averaged over about 0.1 eV, is highest (0.56) at +0.30 eV. It stays above half of that from −0.18 to +1.18 eV. Within 1.5 eV of the Fermi level it is lowest (0.009) at the lower end of that range."]}, "run_times": {"this_property": ["Our DFT code, r²SCAN single point with density of states, 2 runs (15 atoms, 7×7×7 k-mesh, 13×13×13 k-mesh for the density of states): 22 to 26 s each on 16 vCPUs (AMD EPYC).", "Of these, the runs added for the analysis of the shells (methods run: r²SCAN) used 5.9 vCPU-minutes.", "Of these, the runs added for the analysis of the Fermi level (methods run: r²SCAN) used 6.9 vCPU-minutes.", "A calculation may also rest on runs that weren't added for it."]}}